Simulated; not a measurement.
{"formula": "MgB2C2", "space_group": "Cmce", "property": "point defect", "of": {"defect": "Si on B's site", "site": ["B", "8e", 0.25, 0.0941, 0.25]}, "method": {"name": "r²SCAN supercell at one k-point, searched from several starting structures in PBEsol, corrected for its size, and set against HSE06's band edges", "program": "VASP 6.6.1, with our DFT code for the band edges and the permittivity, and pydefect 0.10.1 for the correction", "known_error": "Twenty donors' levels were 0.15 eV from measured ones on average, but the seven deeper than 0.1 eV were 0.4 off and the worst 1.4; formation energies were 0.5 eV off for Schottky and Frenkel pairs, nearly all in halides, and a like calculation of neutral oxygen vacancies was 0.8 eV off."}, "notes": ["Charges from +1 to −1 were calculated, in a supercell of 120 atoms whose images lie 10.3 Å apart. There, at one mean-value k-point, away from Γ, VASP relaxed nine defect structures with PBEsol, and then, with r²SCAN, the best at each charge that the defect held. A relaxation stops, often at its first step in the second functional, once it is predicted to gain under 4 meV more in the first or 8 meV in the second, and that gain is counted. One that runs out of steps may have up to 50 meV left. The size correction (after Kumagai and Oba) uses a static permittivity of 9.4 to 14.5 by axis. Of three sites it is on the one that is lowest at a charge of +1, by 0.06 and 0.58 eV in PBEsol. Its other charges were started only there, and on another site its levels may differ.", "Only the nearest neighbours are listed, so longer bonds may be left out.", "The remaining notes are on the crystal's structure and ground state.", "The gap in r²SCAN is typically 20 to 30% too narrow, by our tests."], "caution": "Some of these results are doubtful; see the notes after them.", "values": {"host_band_gap_eV": 1.89, "stable_charges": [1, 0], "further_charges_may_be_stable": true, "transition_levels": [{"charges": "+1/0", "above_valence_band_eV": null, "below_conduction_band_eV": null}], "formation_energy_with_fermi_level_at_valence_band_top_eV": {"+1": 0.88, "0": null, "-1": 5.08}, "formation_energy_with_fermi_level_in_mid_gap_eV": 1.83, "growth_for_these_energies": {"favours_the_defect": "most", "chemical_potentials_from_elements_at_0_K_eV": {"Si": -0.6, "B": -0.56}, "in_equilibrium_with": ["elemental C", "solid SiC from the Materials Project", "solid Mg₂Si from the Materials Project"]}}, "structure": {"cell": {"a": 10.881, "b": 9.429, "c": 7.413}, "sites": [["Mg", "8d", 0.1523, 0, 0], ["Mg", "8f", 0, 0.221, 0.4893], ["B", "8e", 0.25, 0.0941, 0.25], ["B", "8f", 0, 0.0883, 0.2242], ["B", "16g", 0.1278, 0.1592, 0.7448], ["C", "8e", 0.25, 0.4267, 0.25], ["C", "8f", 0, 0.0795, 0.7696], ["C", "16g", 0.1245, 0.1746, 0.2238]], "relaxed_in": "r²SCAN", "starting_structure": "a calculated one from the Materials Project"}, "ground_state": {"method": "r²SCAN", "program": "our DFT code", "energy_above_hull_meV_per_atom": 0, "magnetic_order": "none"}, "notes_on_the_results": {"notes": ["Aligned by the mean electrostatic potential, HSE06's valence-band top lies 0.53 eV below r²SCAN's, and its conduction-band bottom 0.06 eV above r²SCAN's, whose gap is 1.31 eV with the supercell's settings. Unless it is said below, a deep level stays put while those edges move, so its depth changes by that edge's shift.", "The level (+1/0) isn't settled: at a charge of 0, the search for a trapped electron found only one that has at most a quarter of its orbital on any one atom, and whose depth this method can't give. It isn't known whether the defect can turn negative.", "At a charge of +1, it has 3 C at 1.73 Å, where B had 3 C at 1.58 Å.", "At a charge of −1 it or the atoms near it can rearrange, but the best such structure that was found misses being stable by 0.47 eV where it comes nearest: it has 3 C at 1.76 to 1.83 Å, where B had 3 C at 1.58 Å, and lies 0.5 Å off the site.", "At a charge of −1 the extra electrons spread widely from each of the search's usual starting structures that settled in PBEsol, whose conduction band lies too low. So two distorted starting structures were relaxed again at a k-point where that band lies 0.22 eV higher. The lowest structure that kept those electrons localised gave no such state back at the usual k-point, with its atoms held. A DX centre isn't ruled out.", "These further numbers aren't settled. At a charge of 0 the search for a trapped electron found one that is bound by 0.05 eV, but only 23% of it lies on its leading atom. The distortion that traps the electron costs 0.55 eV, so that its light would peak at 1.29 eV.", "These numbers aren't settled, and are only for information. With the Fermi level at the valence-band top, the formation energy came out at 2.72 eV or less at a charge of 0. A bound isn't a run's energy, but that of the next charge with a weakly bound carrier added."]}, "run_times": {"this_property": ["Our DFT code, r²SCAN single point (40 atoms, 32 k-points): 12 s on 4 vCPUs (AMD EPYC).", "Our DFT code, HSE06 single point with band energies (40 atoms, 48 k-points, bands at 3 k-points): 4.1 min on 16 vCPUs (AMD EPYC).", "Our DFT code, r²SCAN single point with band energies (40 atoms, 48 k-points, bands at 4 k-points): 7 s on 16 vCPUs (AMD EPYC).", "Our DFT code, r²SCAN DFPT Γ-point phonons, permittivity and Born charges with their ground state (40 atoms, 72 k-points, further k-points of its own for the field's response): 3.1 min on 16 vCPUs (AMD EPYC).", "pydefect, finite-size charge corrections, 12 runs: 2 to 5 s each on 4 vCPUs, summing to 35 s.", "Its runs, timed or not, include those on the perfect crystal, and any on an element, but not those behind its hull of competing phases."]}}